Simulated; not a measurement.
{"reaction": "[VOF₄(H₂O)]⁻ + H⁺ + e⁻ ⇌ [VF₄(OH)(H₂O)]⁻", "what": "Reduction of V(V) with 4 × fluoride, at a net charge of −1, to V(IV), with a proton for each electron", "ligand": {"name": "fluoride", "as_a_neutral_molecule": "HF", "SMILES_without_its_movable_protons,_and_with_its_donors_numbered": "[F-:1]"}, "about": "An equilibrium in water at 25 °C and infinite dilution, of the sort that decides what wet etches, cleans and polishes dissolve and keep in solution. A complex here has one central atom, and is given in its lowest form found, with whatever number of bound waters that has. Ions and ligands are crossed to fill series, so many of these species would really precipitate, polymerise or react further, or form too slowly to be seen, and none of that is considered.", "series": ["Reduction of M(V) with 4 × fluoride, at a net charge of −1, to M(IV), with a proton for each electron", "Reduction of V(V) with 4 × L, at a net charge of −1, to V(IV), with a proton for each electron", "Reduction of V(V) with n × fluoride, at a net charge of −1, to V(IV), with a proton for each electron", "Reduction of V(V) with 4 × fluoride, at a net charge of q, to V(IV), with a proton for each electron"], "method": {"solvent": "There are two models of the water, both inside a continuum. The fuller one gives each solute 12 explicit outer waters, beyond any that are bound to its centre. The other has no outer waters. The continuum has no hydrogen bonds, and hydrates small or highly charged ions too weakly, so without outer waters a reaction that neutralises charge is often too favourable by many powers of ten.", "structures": "The learned potential OrbMol-v2, with a cheap continuum and corrections from DFT, searched the number of bound waters, the donors, the protons' places, the shape and the conformation. The lowest forms were then relaxed in B3LYP-D4 by PySCF, in C-PCM water with SMD's radii, with def2-SVP on H to F, def2-TZVP on heavier atoms (less the main groups' f functions), and diffuse functions on N, chalcogens and halogens. They were ranked by their free energy in ωB97M-V, the main method, less 8 kJ/mol for each bound water, which is our estimate of its gain from outer waters. The lowest was given outer waters, as were any close second and any likely form with one or two more bound waters, which may last only among outer ones. The lowest of those was then taken, by that method and the potential's vibrations, or by DFT's own where those were in doubt. It's used in every method. The model with no outer waters uses the form from which that cluster was begun, which needn't be its own lowest. Except under its clusters, a species is described below as it is with no outer waters.", "outer_waters": "The learned potential searched about 250 arrangements of the outer waters on that form, and B3LYP-D4 relaxed the whole of the likeliest cluster in which the solute keeps its protons and ligands. Its vibrations are from one-sided differences of DFT's forces, less the potential's estimate of their anharmonic error. A solute X has the chemical potential of X(H₂O)₁₂, less that of (H₂O)₁₂ at a twelfth of the liquid's concentration. One minimum so stands for the liquid's many arrangements. Bound waters may come off as it relaxes, which leaves more than 12 outer ones, and those further ones are subtracted at water's own chemical potential. The solute's conformation isn't searched again among the waters, so it may keep an inner hydrogen bond that they would really open. A free ligand, or an ion with only water's ligands, usually has the mean of two or three independent searches. Any CCSD(T) value with outer waters is ωB97M-V's, plus what CCSD(T) changes in the reaction without them, in which each proton is for this counted as H₃O⁺ less H₂O. There is none if a species has another form among the waters.", "free_energies": "All methods share the terms for nuclear motion: a rigid rotor with B3LYP-D4's unscaled harmonic vibrations, from differences of its forces, with Grimme's free-rotor entropy for modes under about 100 cm⁻¹. Small imaginary wavenumbers, which waters' nearly free turns often give, count as real. The terms include the spin's multiplicity and the symmetry number, which for a complex and its clusters is that of its donors on the nearest ideal polyhedron, halved if it's chiral and its ligand isn't. A linear complex has the whole molecule's, if that is larger. Other forms, conformers and orbital degeneracy aren't counted. Solutes are at 1 mol/L, and water is the pure liquid.", "stand_ins": "So it searched again, with a closed-shell element standing in for the centre, for the forms and outer waters of [VOF₄(H₂O)]⁻, and for the forms and outer waters of [VF₄(OH)(H₂O)]⁻. DFT relaxed both results with the real element, and the second was taken if it was clearly lower or a new form.", "energies": "Final energies are single points by PySCF, in the def2-TZVPD basis with density fitting, in SMD's continuum of water at 25 °C, with SMD18's radii for Br and I and at least 2 Å for each metal. Elements past Kr have def2's scalar-relativistic core potentials, and there is no other relativity, no spin–orbit coupling and no counterpoise correction. The second continuum is C-PCM, with 1.2 times the van der Waals radii (1.32 Å for H, and at least 2.4 Å for metals) and no surface tensions. The values in a vacuum are on the same structures. There most ions with two or more negative charges don't bind their last electrons, which only the basis holds in. Open shells are unrestricted. Several fillings of the centre's open shell were tried where its levels lie close.", "water": "With outer waters, a water molecule's chemical potential is the step from (H₂O)₁₂ to (H₂O)₁₃, by the means of about 16 searches of each. Without them, it's that of one molecule in the continuum, at 55.34 mol/L.", "electrons": "The electron is at the standard hydrogen electrode, with H₂ gas at 1 bar calculated in the same method.", "properties": "Charges, spins and Wiberg's bond orders are of ωB97M-V's orbitals in SMD, in intrinsic atomic orbitals that are built on the free atoms' Hartree–Fock orbitals. The frontier levels are that calculation's too, where the lowest empty one is often a diffuse state, and the dipole is about the centre of mass.", "tests": "Of 464 species that were searched again with twice the starts, 13 came out over 14 kJ/mol lower with outer waters, which is 2.5 powers of ten in a constant, and 13 as much higher. The largest fall was 25 kJ/mol. Of 925 searches of outer waters on ions that had several, 1 ended over 25 kJ/mol above their middle one, or the lower of two. Such a stray is left out, but wouldn't be noticed in a complex with a ligand, which nearly always has only one. In 189 reactions with no outer waters, ωB97M-V/def2-QZVPPD was 2.9 kJ/mol from the main method on average (4.2% of their free energies' mean size). In 189 reactions with no outer waters, ωB97M-V by Psi4 was 0.9 kJ/mol from the main method on average (1.3% of their free energies' mean size).", "runs": "The runs below include those on rival forms, whose warnings needn't apply to the forms that are used."}, "results": [{"model": "with 12 outer waters", "equation": "[VOF₄(H₂O)]⁻ + H⁺ + e⁻ ⇌ [VF₄(OH)(H₂O)]⁻", "known_error": "Against 76 potentials that were measured, or follow from measured constants, ωB97M-V's values with 12 outer waters were 0.20 V off on average (34% of their mean size), with a mean error of +0.12. The other methods' average misses were: PBE0-D3(BJ) 0.19, r²SCAN-D4 0.31, CCSD(T) 0.08 (on 12). Between like-charged cases that differ only in the ion or the ligand, the 104 changes were off by 35% of their measured mean size, and 96% of the 83 of 0.2 V or more had the right sign. Within one oxidation state, the 46 changes were off by 14% of their measured mean size, and 100% of the 35 of 0.2 V or more had the right sign. The check of ωB97M-V, whose marks were 0.3 V, 50% and 85%, was passed. For the 6 with this case's charges, the mean error was +0.17, with a standard deviation of 0.39. Too few have this ion or this ligand to give an error for those.", "scatter": "Independent searches of one solute's outer waters scatter by about 6 kJ/mol, which here is a standard deviation of about 0.08 in the value.", "standard potential against the hydrogen electrode, in V": {"ωB97M-V": 0.9, "PBE0-D3(BJ)": 0.8, "r²SCAN-D4": 0.26}, "agreement": "The 3 methods agree in sign, and span 0.64, or 71% of ωB97M-V's value. They share the structures and the model of the water, whose errors aren't in that spread."}, {"model": "with no outer waters", "equation": "[VOF₄(H₂O)]⁻ + H⁺ + e⁻ ⇌ [VF₄(OH)(H₂O)]⁻", "known_error": "Against 76 potentials that were measured, or follow from measured constants, ωB97M-V's values with no outer waters were 0.47 V off on average (83% of their mean size), with a mean error of +0.43. The other methods' average misses were: PBE0-D3(BJ) 0.36, r²SCAN-D4 0.27, LC-ωPBE-D3(BJ) 0.44, CCSD(T) 0.29 (on 12). Between like-charged cases that differ only in the ion or the ligand, the 104 changes were off by 29% of their measured mean size, and 99% of the 83 of 0.2 V or more had the right sign. Within one oxidation state, the 46 changes were off by 18% of their measured mean size, and 100% of the 35 of 0.2 V or more had the right sign. The check of ωB97M-V, whose marks were 0.3 V, 50% and 85%, was missed. For the 6 with this case's charges, the mean error was +0.29, with a standard deviation of 0.45. Too few have this ion or this ligand to give an error for those.", "standard potential against the hydrogen electrode, in V": {"ωB97M-V": 0.77, "PBE0-D3(BJ)": 0.65, "r²SCAN-D4": 0.08, "LC-ωPBE-D3(BJ)": 0.72}, "agreement": "The 4 methods agree in sign, and span 0.69, or 90% of ωB97M-V's value. They share the structures and the model of the water, whose errors aren't in that spread.", "in_another_continuum": {"ωB97M-V in C-PCM": 0.73}}], "change_per_unit_of_pH_V": -0.059, "free_energy's_parts_kJ_per_mol, with H₂ as the reductant": {"ωB97M-V energy in a vacuum": -68.2, "ωB97M-V SMD solvation": -34.1, "B3LYP-D4 nuclear motion, with spin and symmetry": 28.0, "total with no outer waters": -74.3, "ωB97M-V change to the model with outer waters": -12.7, "total with 12 outer waters": -87.0}, "second_search": {"about": "The species were searched again, with twice the starts and other random numbers, and their outer waters once more. The record's other values are the first search's.", "equation": "[VOF₄(H₂O)]⁻ + H⁺ + e⁻ ⇌ [VF₄(OH)(H₂O)]⁻", "ωB97M-V's standard potential against the hydrogen electrode, in V": {"with 12 outer waters": 0.81, "with no outer waters": 0.77}, "ωB97M-V_free_energy_above_the_first_search's_form_with_no_outer_waters_kJ_per_mol": {"[VOF₄(H₂O)]⁻": -0.3, "[VF₄(OH)(H₂O)]⁻": -0.1}}, "species": [{"species": "[VOF₄(H₂O)]⁻", "spin": "singlet", "coordination_number": 6, "shape": "distorted octahedral", "opposite_each_other": ["F and F", "F and F", "H₂O and O"], "bonds_to_the_centre": [{"donor": "F", "B3LYP-D4_lengths_Å": [1.82, 1.82, 1.823, 1.824], "ωB97M-V_bond_orders": [0.64, 0.64, 0.63, 0.63]}, {"donor": "O", "B3LYP-D4_lengths_Å": [1.573], "ωB97M-V_bond_orders": [2.07]}, {"donor": "H₂O", "B3LYP-D4_lengths_Å": [2.501], "ωB97M-V_bond_orders": [0.1]}], "ωB97M-V_charges_e": {"V": 1.63, "F, on average": -0.56, "O": -0.43, "H₂O": 0.06}, "most_positive_proton": {"on": "O", "ωB97M-V_charge_e": 0.418, "B3LYP-D4_bond_length_Å": 0.97}, "ωB97M-V_levels_eV": {"highest filled": -11.733, "lowest empty": -0.947}, "ωB97M-V_dipole_D": 4.5, "ωB97M-V_SMD_solvation_energy_kJ_per_mol": -257.7, "B3LYP-D4_zero_point_energy_kJ_per_mol": 93.6, "symmetry_number": 4, "searched": {"relaxations by the learned potential": 704, "constitutions ranked by DFT": 14, "forms that DFT began to relax": 12}, "other_forms": [{"form": "[VOF₄]⁻", "spin": "singlet", "shape": "square pyramidal", "donors": {"F": 4, "O": 1}, "free_energy_above_it_with_no_outer_waters_kJ_per_mol": {"ωB97M-V": -6.5, "PBE0-D3(BJ)": -11.9, "r²SCAN-D4": -4.6, "LC-ωPBE-D3(BJ)": -12.1}}], "B3LYP-D4_harmonic_wavenumbers_cm⁻¹": "84 123 136 143 174 232 242 290 316 326 329 377 430 464 575 577 594 1053 1583 3766 3841", "B3LYP-D4_atoms_Å": "V 0.000 0.000 0.000; F 0.094 -1.542 -0.968; F -1.793 0.018 -0.329; F -0.109 1.792 0.296; F 1.777 0.227 -0.323; O 0.029 -0.557 1.471; O -0.040 0.884 -2.340; H -0.918 1.239 -2.551; H 0.072 0.142 -2.955", "its_clusters_with_outer_waters": [{"hydrogen_bonds_given_to_the_outer_waters": 2, "hydrogen_bonds_taken_from_them": 6, "ωB97M-V_charge_on_them_e": -0.1, "B3LYP-D4_bonds_to_the_centre_Å": {"F": [1.821, 1.826, 1.832, 1.849], "O": [1.568], "H₂O": [2.366]}, "ωB97M-V_chemical_potential_less_that_with_no_outer_waters_kJ_per_mol": 4.5}], "the_first_cluster's_B3LYP-D4_atoms_Å": "V 0.000 0.000 0.000; F 0.687 -1.208 -1.176; F -1.454 -1.083 0.214; F -0.998 1.396 0.689; F 1.131 1.250 -0.718; O 0.811 -0.378 1.288; O -1.274 0.629 -1.892; H -1.268 1.600 -2.096; H -1.000 0.204 -2.739; O 0.921 3.784 -3.829; H 0.855 3.987 -4.774; H 1.238 2.845 -3.785; O -3.841 2.676 -3.919; H -2.943 2.920 -3.581; H -3.689 2.310 -4.803; O -0.139 4.096 0.856; H -0.938 4.449 0.412; H -0.284 3.133 0.833; O -2.666 -2.950 -1.516; H -3.463 -2.543 -1.933; H -2.332 -2.278 -0.893; O -0.407 -2.954 -3.081; H -1.275 -3.012 -2.608; H 0.173 -2.553 -2.408; O -3.625 2.297 0.335; H -2.749 1.922 0.553; H -3.903 1.779 -0.456; O -0.433 -0.506 -4.256; H -1.014 -0.423 -5.027; H -0.467 -1.459 -3.978; O -1.484 3.225 -2.651; H -0.647 3.553 -3.060; H -1.754 3.858 -1.947; O 1.690 1.178 -3.468; H 0.996 0.583 -3.828; H 1.542 1.156 -2.503; O -2.525 4.634 -0.526; H -3.142 5.378 -0.596; H -3.054 3.857 -0.206; O -4.892 -1.753 -2.650; H -4.643 -0.813 -2.453; H -4.867 -1.822 -3.617; O -4.031 0.733 -1.954; H -4.099 1.388 -2.689; H -3.059 0.559 -1.904"}, {"species": "[VF₄(OH)(H₂O)]⁻", "spin": "doublet", "spins_tried": ["doublet"], "ωB97M-V_⟨S²⟩": 0.755, "coordination_number": 6, "shape": "octahedral", "opposite_each_other": ["F and F", "F and F", "H₂O and OH"], "bonds_to_the_centre": [{"donor": "F", "B3LYP-D4_lengths_Å": [1.81, 1.811, 1.867, 1.872], "ωB97M-V_bond_orders": [0.68, 0.68, 0.57, 0.55]}, {"donor": "OH", "B3LYP-D4_lengths_Å": [1.816], "ωB97M-V_bond_orders": [0.93]}, {"donor": "H₂O", "B3LYP-D4_lengths_Å": [2.252], "ωB97M-V_bond_orders": [0.2]}], "ωB97M-V_charges_e": {"V": 1.66, "F, on average": -0.6, "H₂O": 0.12, "OH": -0.39}, "ωB97M-V_spin_on_the_centre": 0.98, "most_positive_proton": {"on": "O", "ωB97M-V_charge_e": 0.429, "B3LYP-D4_bond_length_Å": 0.971}, "ωB97M-V_levels_eV": {"highest filled": -9.982, "lowest empty": -0.461}, "ωB97M-V_dipole_D": 6.16, "ωB97M-V_SMD_solvation_energy_kJ_per_mol": -291.9, "B3LYP-D4_zero_point_energy_kJ_per_mol": 121.3, "symmetry_number": 4, "searched": {"relaxations by the learned potential": 352, "constitutions ranked by DFT": 10, "forms that DFT began to relax": 18}, "other_forms": [{"form": "[VF₄(OH)]⁻", "spin": "doublet", "shape": "trigonal bipyramidal", "donors": {"F": 4, "OH": 1}, "free_energy_above_it_with_no_outer_waters_kJ_per_mol": {"ωB97M-V": 2.1, "PBE0-D3(BJ)": -4.4, "r²SCAN-D4": 3.5, "LC-ωPBE-D3(BJ)": -4.6}}], "B3LYP-D4_harmonic_wavenumbers_cm⁻¹": "131 134 146 168 214 237 248 256 269 274 285 422 432 458 518 552 563 605 659 811 1572 3741 3754 3830", "B3LYP-D4_atoms_Å": "V 0.000 0.000 0.000; F -0.888 0.881 -1.393; F 0.357 -1.385 -1.111; F 0.864 -0.895 1.393; F -0.910 1.001 1.202; O -1.809 -1.295 0.347; O 1.475 1.028 -0.254; H 1.349 1.663 -0.981; H -2.625 -0.791 0.499; H -2.005 -1.888 -0.396", "its_clusters_with_outer_waters": [{"hydrogen_bonds_given_to_the_outer_waters": 3, "hydrogen_bonds_taken_from_them": 6, "ωB97M-V_charge_on_them_e": -0.06, "B3LYP-D4_bonds_to_the_centre_Å": {"F": [1.789, 1.863, 1.871, 1.912], "OH": [1.805], "H₂O": [2.144]}, "ωB97M-V_chemical_potential_less_that_with_no_outer_waters_kJ_per_mol": -8.2}], "the_first_cluster's_B3LYP-D4_atoms_Å": "V 0.000 0.000 0.000; F -0.680 1.597 -0.676; F -0.311 -0.850 -1.543; F 0.608 -1.644 0.763; F -0.035 0.683 1.742; O -2.024 -0.539 0.456; O 1.706 0.528 -0.265; H 1.839 1.485 -0.514; H -2.572 0.203 0.818; H -2.156 -1.268 1.123; O 0.003 3.250 2.687; H -0.348 3.134 3.602; H 0.073 2.334 2.346; O 4.266 2.443 2.824; H 5.179 2.634 2.560; H 4.053 1.567 2.405; O -2.005 3.501 0.776; H -1.551 2.907 0.142; H -1.347 3.585 1.504; O 2.423 4.173 1.712; H 3.104 3.589 2.127; H 1.577 3.913 2.144; O -2.497 -2.280 2.467; H -1.741 -2.910 2.428; H -2.252 -1.595 3.122; O 3.620 0.069 1.685; H 2.975 0.224 0.954; H 3.110 -0.474 2.326; O 1.876 -1.526 3.199; H 1.328 -1.562 2.388; H 1.349 -1.013 3.830; O 2.190 3.143 -0.794; H 2.297 3.551 0.108; H 3.050 3.255 -1.225; O -0.361 -3.927 1.876; H 0.048 -3.169 1.407; H 0.263 -4.145 2.584; O -1.187 2.592 5.101; H -0.579 2.383 5.827; H -1.458 1.715 4.734; O -3.457 1.416 1.718; H -4.408 1.513 1.563; H -3.033 2.261 1.408; O -1.889 0.268 3.736; H -2.597 0.661 3.179; H -1.121 0.301 3.130"}], "run_times": ["a search by a learned potential (OrbMol-v2, with a cheap continuum), with single points by B3LYP-D4 in C-PCM water in PySCF, 2 runs (3 to 9 atoms): 18 to 71 s each on 8 vCPUs (AMD EPYC).", "relaxation of the likeliest forms by B3LYP-D4 in C-PCM water, in PySCF, 5 runs (3 to 9 atoms): 17 to 233 s each on 4 vCPUs (AMD EPYC).", "a search by a learned potential (OrbMol-v2, with a cheap continuum), with single points and forces by B3LYP-D4 in C-PCM water in PySCF, 2 runs (10 to 12 atoms): 134 to 214 s each on 8 vCPUs (AMD EPYC).", "a search by a learned potential (OrbMol-v2, with a cheap continuum and a closed-shell stand-in for the centre), with single points by B3LYP-D4 in C-PCM water in PySCF (9 atoms): 56 s on 8 vCPUs (Intel Xeon).", "a search by a learned potential (OrbMol-v2, with a cheap continuum and a closed-shell stand-in for the centre), with single points and forces by B3LYP-D4 in C-PCM water in PySCF, 2 runs (10 to 12 atoms): 109 to 121 s each on 8 vCPUs (Intel Xeon).", "vibrations by B3LYP-D4 in C-PCM water, in PySCF, 9 runs (2 to 9 atoms): 5 to 185 s each on 4 vCPUs (AMD EPYC).", "def2-TZVPD single points in PySCF, in four functionals in SMD water, and in ωB97M-V also in C-PCM and a vacuum, 18 runs (2 to 10 atoms): 5 to 549 s each on 4 vCPUs (AMD EPYC, Intel Xeon).", "relaxation of the likeliest forms by B3LYP-D4 in C-PCM water, in PySCF, 6 runs (9 to 12 atoms): 92 to 610 s each on 8 vCPUs (AMD EPYC, Intel Xeon).", "a search for forms with more bound waters by a learned potential (OrbMol-v2, with a cheap continuum), with single points by B3LYP-D4 in C-PCM water in PySCF, 2 runs (12 atoms): 25 to 26 s each on 8 vCPUs (AMD EPYC).", "a search of outer waters by a learned potential (OrbMol-v2, with a cheap continuum), 6 runs (42 to 46 atoms): 402 to 986 s each on 32 vCPUs (AMD EPYC, Intel Xeon).", "relaxation with outer waters by B3LYP-D4 in C-PCM water, in PySCF, 12 runs (42 to 46 atoms): 701 to 1,804 s each on 16 vCPUs (AMD EPYC, Intel Xeon).", "a search of outer waters by a learned potential (OrbMol-v2, with a cheap continuum), with a closed-shell stand-in for the centre, 6 runs (42 to 46 atoms): 503 to 1,074 s each on 32 vCPUs (AMD EPYC, Intel Xeon).", "def2-TZVPD single points in PySCF, in three functionals in SMD water, 6 runs (42 to 46 atoms): 974 to 1,454 s each on 16 vCPUs (AMD EPYC, Intel Xeon).", "vibrations with outer waters by B3LYP-D4 in C-PCM water, in PySCF, 8 runs (45 to 46 atoms): 1,147 to 3,047 s each on 32 vCPUs (AMD EPYC, Intel Xeon).", "vibrations by B3LYP-D4 in C-PCM water, in PySCF, 2 runs (10 atoms): 99 to 135 s each on 16 vCPUs (AMD EPYC).", "a search by a learned potential (OrbMol-v2, with a cheap continuum), with single points and forces by B3LYP-D4 in C-PCM water in PySCF, 2 runs (10 to 12 atoms): 139 to 153 s each on 16 vCPUs (AMD EPYC).", "a search by a learned potential (OrbMol-v2, with a cheap continuum and a closed-shell stand-in for the centre), with single points and forces by B3LYP-D4 in C-PCM water in PySCF, 2 runs (10 to 12 atoms): 85 to 112 s each on 16 vCPUs (AMD EPYC, Intel Xeon).", "relaxation by B3LYP-D4 in C-PCM water, in PySCF (2 atoms): 17 s on 4 vCPUs (AMD EPYC)."]}